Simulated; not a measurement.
{"formula": "LiYbSb", "space_group": "Pnma", "property": "Seebeck coefficient against doping and temperature", "of": {"carriers": "electrons"}, "method": {"name": "Boltzmann equation at a constant relaxation time, on HSE06's bands with spin–orbit coupling, as our own script fitted them to its levels and r²SCAN's", "program": "The DFT code and BoltzTraP2 26.3.1", "known_error": "In our tests on five undoped semimetals at 300 K, it had the wrong sign in two, and missed the measured coefficients by 8 to 79 μV/K, while it gave another, Fe₂VAl, a false gap of about 1 eV. In later tests with the DFT code on ScAs and WSi₂, whose bands overlap by over 1 eV, it had the right signs, and missed their small coefficients by up to 7 μV/K. Our only test on a doped crystal whose bands overlap by over 0.1 eV in r²SCAN was Cu₃SbSe₄, which is really a semiconductor, and there it missed measured coefficients by up to 370 μV/K."}, "notes": ["BoltzTraP2 interpolated the bands from 610 k-points that symmetry leaves distinct, and misses further points near the edges by about 3 meV.", "The undoped values hang on the gap, and the coefficient above all on the assumption that electrons and holes have the same relaxation time. At 300 K they hold only for a perfect crystal, since a real one's defects can outnumber so few carriers.", "Each mass is that of one parabolic band with as many electrons and the same conductivity or Seebeck coefficient. Those are of the electrons alone, and count the undoped crystal's own among them.", "The values without an axis are for grains of all orientations side by side.", "While one sign of carrier conducts, the coefficient depends on how the relaxation time changes with energy, and not on its length. The second set of values has scattering in proportion to the density of states, which in doped crystals missed measurements by more, nearly always falling short, and sometimes had the wrong sign.", "Doping only moves the Fermi level in the static crystal's bands, which is crude at 10²¹ per cm³. Phonon drag and polarons are left out, and whether the crystal can be so doped or so heated isn't calculated.", "The remaining notes are on the crystal's structure and ground state.", "r²SCAN binds trivalent Yb too weakly, by about 0.6 eV for each Yb atom beyond its usual error, and divalent YbCl₂ by 0.4, in our tests against measurement."], "caution": "Some of these results are doubtful; see the notes after them.", "structure": {"cell": {"a": 7.495, "b": 4.609, "c": 8.221}, "sites": [["Li", "4c", 0.1583, 0.25, 0.0741], ["Yb", "4c", 0.009, 0.25, 0.7072], ["Sb", "4c", 0.267, 0.25, 0.4033]], "relaxed_in": "r²SCAN", "starting_structure": "a calculated one from the Materials Project"}, "values": {"seebeck_coefficient_microvolt_per_K": null}, "ground_state": {"method": "r²SCAN", "program": "dft", "energy_above_hull_meV_per_atom": 0, "magnetic_order": "none"}, "notes_on_the_results": {"notes": ["The fit to HSE06's levels misses by more than our check allows. So the figures are only a guide, and aren't counted as this crystal's values.", "The bands are r²SCAN's, corrected by a fit to HSE06's own levels at 62 k-points. Near the edges the fit misses a point that is left out of it by about 62 meV, on average.", "The bands have a gap of 0.38 eV, against an overlap of 0.14 eV in r²SCAN with spin–orbit coupling. HSE06 was made self-consistent on a thin k-mesh, which can widen a narrow gap by about 0.05 eV. HSE06 places f bands only roughly, so these results would be unreliable if the narrow f bands of Yb lay near a band edge, which this calculation doesn't tell.", "Within 0.3 eV of their bottom, the conduction bands have minima at Γ (one valley) and at the zone-boundary point k = (0, 0.5, 0.5) (one valley, shared by 2 bands, 0.08 eV higher). Here k is in the reciprocal axes of the conventional cell. Near the valence band's top the fit misses one of HSE06's own levels by 146 meV. Valleys with a barrier of under 15 meV between them count as one.", "If the real crystal has a gap, even HSE06 may leave it too narrow or closed, since the structure was relaxed without one, which can move the bonds that set it.", "The undoped crystal's own electrons and holes change the coefficient by 10 μV/K or more up to 10¹⁸ per cm³ at 600 K and up to 10¹⁹ at 900 K, and the second set's often at heavier doping and lower temperature too. Those values, of which some even have their sign reversed, hang on the gap, and on giving electrons and holes the same relaxation time.", "The highest power factor is sought among the dopings of 10¹⁷ to 10²¹ per cm³ that give the coefficient the carriers' own sign, and leave the Fermi level within 0.5 eV of the gap. At 600 K it is still rising at one of those limits. At 300 and 600 K its coefficient is under 100 μV/K in size, so the carriers' own conduction of heat would leave a poor thermoelectric.", "The remaining notes are on the crystal's structure and ground state.", "r²SCAN puts ytterbium's filled 4f states too high, which often closes a gap. In that functional the crystal's electrons nearly fill whole bands, so the real one may well be a semiconductor.", "Spin–orbit coupling takes the ground state's density of states at the Fermi level from 0.26 to 5.15 per eV per atom. So large a change may come from a sharp peak, and is then unreliable."]}, "run_times": {"this_property": ["r²SCAN+SOC single point with band energies, 13 runs (12 atoms, 200 k-points): from 29 s (bands at 28 k-points) to 1.8 min (bands at 82 k-points) on 16 vCPUs, summing to 14 min.", "Gaussian-process model of a hybrid's correction to the bands, 5 runs: 2 to 11 s each on 4 vCPUs, summing to 29 s.", "HSE06+SOC single point with band energies, 5 runs (12 atoms, 18 k-points, light settings): from 17 min (bands at 9 k-points) to 25 min (bands at 12 k-points) on 32 vCPUs (Intel Xeon), summing to 1.7 h.", "BoltzTraP2, band interpolation and Boltzmann transport (12 atoms, 20 bands, 610 irreducible k-points): 15 s on 4 vCPUs (AMD EPYC).", "BoltzTraP2, band interpolation and search for valleys (12 atoms, 20 bands, 610 irreducible k-points): 12 s on 4 vCPUs (AMD EPYC).", "Together these used 59 vCPU-hours."]}}